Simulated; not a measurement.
{"formula": "RbTl2SmBr6", "space_group": "R3", "property": "refractive index and optical absorption", "method": {"name": "r²SCAN+rVV10 by independent particles, moved to HSE06's gap, without excitons, local fields, phonons or spin–orbit coupling", "program": "our DFT code", "known_error": "We have no test with 4f electrons held in the core, and in our tests on 54 other crystals with direct gaps over 1.2 eV, it missed the refractive index measured below the gap by 3% on average."}, "notes": ["The onsets share the error of HSE06's gap. In our tests on ten halides of Tl or Pb, HSE06 without spin–orbit coupling missed the measured gap by 0.3 eV on average, either way.", "Coordinates of k are in the reciprocal axes of the conventional cell.", "The remaining notes are on the crystal's structure and ground state.", "Sm is calculated as trivalent, with its 4f electrons held in the core, so their moment and levels are left out. Its PAW file is pslibrary's, regenerated with an added f projector that was set by agreement with VASP.", "Sm's empty 4f level may really lie below the conduction band, and narrow the gap.", "The gap in r²SCAN+rVV10 is usually too narrow, unless a real 4f level lies inside it."], "caution": "The crystal's structure or ground state is in some doubt; see the notes after the results.", "values": {"refractive_index_at_long_wavelengths": 1.88, "electronic_permittivity": 3.53, "refractive_index_at_589_nm": 1.94, "refractive_index_at_589_nm_by_polarisation": {"across c": 1.95, "along c": 1.91}, "birefringence_at_long_wavelengths": 0.035, "birefringence_at_589_nm": 0.041, "abbe_number": 22, "onset_of_direct_absorption_at_1_per_μm_eV": 4.88, "onset_above_band_gap_eV": 0.16, "onset_of_direct_absorption_at_10_per_μm_eV": 4.91, "direct_absorption_at_589_nm_per_μm": 0, "efficiency_of_an_ideal_solar_cell_0.5_μm_thick_by_direct_absorption_percent": 0.0}, "structure": {"cell": {"a": 8.263, "c": 19.547}, "sites": [["Rb", "3a", 0, 0, 0], ["Tl", "3a", 0, 0, 0.2158], ["Tl", "3a", 0, 0, 0.7355], ["Sm", "3a", 0, 0, 0.5172], ["Br", "9b", -0.007, 0.728, 0.6105], ["Br", "9b", 0.0678, 0.352, 0.1081]], "relaxed_in": "r²SCAN+rVV10", "starting_structure": "a calculated one from the Alexandria database"}, "ground_state": {"method": "r²SCAN+rVV10", "program": "our DFT code", "energy_above_hull_meV_per_atom": 71, "magnetic_order_without_4f_moments": "none"}, "notes_on_the_results": {"notes": ["Every transition is moved up by 0.58 eV, which makes the least direct gap 4.88 eV, as in HSE06. The band gap in HSE06 is 4.72 eV, and without phonons nothing is absorbed between the two.", "The transition across r²SCAN+rVV10's least direct gap, at the zone-boundary point k = (0.5, 0, 0.5), is weak: its Kane energy 2|p|²/m is 0.54 eV, as a mean over polarisations (0.71 across c and 0.20 along c). The first transition at that point whose mean Kane energy is 1 eV or more lies 0.29 eV higher. But absorption is strong just above that gap, so the transition across the least direct gap doesn't describe the edge.", "The polarisations' onsets lie close together: their spread, from where one reaches 1 per μm to where all do, is 0.01 eV.", "Up to 12 eV, the mean ε₂, smoothed by 0.1 eV, has peaks of 6.5 at 6.1 eV, 3.6 at 8.2 eV and 3.4 at 8.9 eV.", "With Tl, spin–orbit coupling could lower the edge by anything from almost nothing to about 1.2 eV, and no value from this spectrum is corrected for that. If p, d or f levels of Tl form a band edge, spin–orbit coupling mixes them, which can brighten a weak or forbidden transition, though not one that parity forbids. The 4f electrons of Sm are held in the core, so every transition from or to them is missing, and the real crystal can absorb light below these onsets.", "The remaining notes are on the crystal's structure and ground state.", "The crystal's relaxation moved far from the starting structure."]}, "run_times": {"this_property": ["Our DFT code, HSE06 single point with band energies (10 atoms, 16 k-points, bands at 4 k-points): 67 s on 16 vCPUs (Intel Xeon).", "Our DFT code, r²SCAN+rVV10 single point with independent-particle optics (10 atoms, 50 k-points, 114 bands, k·p interpolation between the k-points): 67 s on 4 vCPUs (Intel Xeon).", "Our DFT code, r²SCAN+rVV10 single point with independent-particle optics (10 atoms, 50 k-points, 1 k-point for the optics, 35 empty bands): 60 s on 4 vCPUs (Intel Xeon).", "Together these used 26 vCPU-minutes."]}}